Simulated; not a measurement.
{"formula": "ScCuAuZn", "space_group": "F-43m", "property": "optical response and colour of a metal", "method": {"name": "r²SCAN", "program": "dft", "known_error": "In our tests on 21 metals, its reflectance near 633 nm missed the measured one by 4 percentage points in the median, but by 19 to 28 in copper, TiN and AuAl₂, and in an earlier test by 38 in VN."}, "notes": ["The spectrum is that of independent particles, without local fields or spin–orbit coupling. The free electrons' damping isn't calculated, but taken as 0.1 eV. The transitions between bands are smeared by 0.1 eV, and their lifetimes, which would smooth peaks and dips, are left out.", "A reflectance is a flat surface's at normal incidence, and the colour is that of its mirror reflection in daylight. They and ε are means over polarisations. The film is free-standing and has that mean ε, and the sunlight is AM1.5G. The sphere is far smaller than the wavelength, and a value for a range is a mean over photon energy. The dip is the lowest clear local minimum from 390 to 750 nm, and its place is only rough.", "r²SCAN puts the filled d bands of Cu and Au too high, so any transitions from them begin too low, in a true metal by some tenths of an eV.", "The lowest plasmon is taken as the first energy at which ε₁ rises through zero with an ε₂ under 2, or under 5 if that zero is sharp. The strongest peak of energy loss can lie far higher. Over 8 eV ε₁ often grazes zero, so the plasmon can be many eV wide, and another zero could have counted. Its energy hasn't been tested against measurement."], "values": {"unscreened_plasma_energy_of_free_electrons_eV": 5.85, "lowest_plasmon_eV": 13.07, "interband_onset_eV": null, "reflectance_percent": {"450 nm": 34, "550 nm": 49, "633 nm": 73, "650 nm": 75}, "permittivity_at_633_nm": {"ε1": -9.9, "ε2": 6.7}, "dip_in_reflectance": {"wavelength_nm": 410, "reflectance_percent": 32}, "interband_ε2": {"0.5 eV": 56, "0.75 eV": 46, "1 eV": 42, "1.25 eV": 24, "1.5 eV": 14, "2 eV": 5.9, "3 eV": 7.2, "5 eV": 8.4}, "plasmonic_quality_−ε1/ε2_at_633_nm": 1.5, "colour_CIELAB": {"L*": 78, "a*": 12, "b*": 20, "C*": 24}, "sunlight_absorbed_by_an_opaque_piece_percent": 33, "daylight_through_a_10_nm_film_percent": 52, "absorption_of_a_small_sphere_in_water_um2_per_um3": {"400 to 700 nm": 29, "700 to 1350 nm": 3.6}, "mean_interband_ε2_from_800_to_2500_nm": 35}, "structure": {"cell": {"a": 6.347}, "sites": [["Sc", "4a", 0, 0, 0], ["Cu", "4c", 0.25, 0.25, 0.25], ["Au", "4d", 0.75, 0.75, 0.75], ["Zn", "4b", 0.5, 0.5, 0.5]], "relaxed_in": "r²SCAN", "starting_structure": "a calculated one from the Open Quantum Materials Database"}, "ground_state": {"method": "r²SCAN", "program": "dft", "energy_above_hull_meV_per_atom": 72, "magnetic_order": "none"}, "notes_on_the_results": {"notes": ["The mean ε₁ first rises through zero at 2.61 eV, but with an ε₂ of 7.0 that is too damped to count as a plasmon. The lowest zero that is sharp, or has little loss, is the plasmon at 13.07 eV.", "Up to 8 eV, the mean ε₂ of the transitions between bands has local peaks of 11 at 3.4 eV, 11 at 5.4 eV and 5.6 at 7.4 eV. It is already over 1 at 0.3 eV, the lowest energy that is looked at, so no onset is given. A clear window, in which it stays under 1 just above the plasmon, is looked for only where the plasmon lies under 5 eV.", "Between 0.5 and 5 eV, a small sphere of it in water absorbs with its most prominent peak at 2.23 eV, where its cross-section for each volume is 41 μm² per μm³ and ε is −3.6 + 5.8i. The sphere's plasmon needs ε₁ near −3.5 and a small ε₂."]}, "run_times": {"this_property": ["r²SCAN single point with independent-particle optics (4 atoms, 1,024 k-points, 57 bands, k·p interpolation between the k-points): 24 s on 4 vCPUs (AMD EPYC)."]}}